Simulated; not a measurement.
{"formula": "LaBi3Te6", "space_group": "P2_1/m", "property": "point defect", "of": {"defect": "Mg on La's site"}, "method": {"name": "r²SCAN+rVV10 supercell at one k-point, searched from several starting structures in PBEsol, corrected for its size, and set against HSE06's band edges", "program": "VASP 6.6.1, with our DFT code for the band edges and the permittivity, and pydefect 0.10.1 for the correction", "known_error": "Twenty-four acceptors' levels were 0.26 eV from measured ones on average, and mostly too deep; formation energies were 0.5 eV off for Schottky and Frenkel pairs, nearly all in halides, and a like calculation of neutral oxygen vacancies was 0.8 eV off."}, "notes": ["Charges from +1 to −1 were calculated, in a supercell of 60 atoms whose images lie 13.1 Å apart. There, at one mean-value k-point, away from Γ, VASP relaxed ten defect structures with PBEsol, and then, with r²SCAN+rVV10, the best at each charge that the defect held. A relaxation stops, often at its first step in the second functional, once it is predicted to gain under 4 meV more in the first or 8 meV in the second, and that gain is counted. One that runs out of steps may have up to 50 meV left. The size correction (after Kumagai and Oba) uses a static permittivity of 25 to 43 by axis.", "This Mg has no valence electron left to give once the defect's charge is −1, so at +1 the further holes are on the host's atoms. Only the nearest neighbours are listed, so longer bonds may be left out.", "The remaining notes are on the crystal's structure and ground state.", "The ground state's band edges weren't searched for again with spin–orbit coupling, so its gap with that may be too wide. The ground state's two gaps alone don't show whether spin–orbit coupling has inverted the bands.", "Without spin–orbit coupling, the gap in r²SCAN+rVV10 of a compound of Pb, Bi or Po can be far wider than the real one, as it is in PbTe and Bi₂Te₃.", "With spin–orbit coupling a gap in r²SCAN+rVV10 is usually too narrow, unless the bands are inverted, so it needn't be nearer the real one than the gap without."], "values": {"host_band_gap_eV": 1.13, "stable_charges": [1, -1], "transition_levels": [{"charges": "+1/-1", "above_valence_band_eV": 0.18, "below_conduction_band_eV": 0.95}], "formation_energy_with_fermi_level_at_valence_band_top_eV": {"+1": 0.95, "-1": 1.31}, "formation_energy_with_fermi_level_in_mid_gap_eV": 0.75, "growth_for_these_energies": {"favours_the_defect": "most", "chemical_potentials_from_elements_at_0_K_eV": {"Mg": -1.64, "La": -4.09}, "in_equilibrium_with": ["the phases into which the crystal would decompose, in its place", "solid Bi₄Te₃ from the Materials Project", "solid Bi₂Te₃ from the Materials Project", "solid La₆Te₁₁ from our own calculations", "solid MgTe from the Materials Project"]}}, "structure": {"cell": {"a": 13.141, "b": 4.403, "c": 13.132, "beta": 110.34}, "sites": [["La", "2e", 0.1959, 0.25, 0.0437], ["Bi", "2e", 0.3423, 0.25, 0.4501], ["Bi", "2e", 0.6028, 0.25, 0.1483], ["Bi", "2e", 0.9598, 0.25, 0.6953], ["Te", "2e", 0.1217, 0.25, 0.4759], ["Te", "2e", 0.2342, 0.25, 0.8005], ["Te", "2e", 0.5626, 0.25, 0.3862], ["Te", "2e", 0.6011, 0.25, 0.9201], ["Te", "2e", 0.7577, 0.25, 0.7478], ["Te", "2e", 0.9721, 0.25, 0.1081]], "relaxed_in": "r²SCAN+rVV10", "starting_structure": "a calculated one from the Alexandria database"}, "ground_state": {"method": "r²SCAN+rVV10", "program": "our DFT code", "energy_above_hull_meV_per_atom": 27, "magnetic_order": "none"}, "notes_on_the_results": {"notes": ["Aligned by the mean electrostatic potential, HSE06's valence-band top lies 0.15 eV below r²SCAN+rVV10's, and its conduction-band bottom 0.08 eV above r²SCAN+rVV10's, whose gap is 0.90 eV with the supercell's settings. These values leave out spin–orbit coupling, which narrows the ground state's gap by 0.79 eV. Unless it is said below, a deep level stays put while those edges move, so its depth changes by that edge's shift.", "The level (+1/−1) takes more than one electron at once (negative U), and there the charge 0 lies 0.17 eV higher by a hydrogen-like estimate.", "At a charge of −1, it has 5 Te at 2.85 to 3.13 Å, where La had 8 Te at 3.26 to 3.40 Å (of which 3 Te are now 4.01 to 4.21 Å away), and lies 1.0 Å off the site. At a charge of +1, it has 5 Te at 2.82 to 3.12 Å, where La had 8 Te at 3.26 to 3.40 Å (of which 3 Te are now 4.02 to 4.38 Å away), and lies 1.1 Å off the site, and one Te atom has moved 0.8 Å towards the defect's site, and two Te have formed a bond of 2.90 Å.", "These energies put the crystal 27 meV per atom above its competing phases of other formulas, which is within the functional's error, so it is taken as level with them, which narrows the chemical potentials' range or fixes them."]}, "run_times": {"this_property": ["Our DFT code, r²SCAN single point (20 atoms, 18 k-points): 17 s on 4 vCPUs (AMD EPYC).", "Our DFT code, r²SCAN single point (20 atoms, 56 k-points): 16 s on 16 vCPUs (AMD EPYC).", "Our DFT code, r²SCAN single point with band energies, 4 runs (20 atoms): from 13 s (36 k-points, bands at 4 k-points) to 28 s (18 k-points, bands at 45 k-points) on 16 vCPUs (AMD EPYC), summing to 90 s.", "Our DFT code, HSE06 single point with band energies (20 atoms, 18 k-points, bands at 3 k-points): 6.2 min on 32 vCPUs (AMD EPYC).", "Our DFT code, r²SCAN DFPT Γ-point phonons, permittivity and Born charges with their ground state (20 atoms, 36 k-points, 256-point k-mesh for the field's response in a reduced basis): 54 min on 16 vCPUs (AMD EPYC).", "Our DFT code, r²SCAN DFPT permittivity and Born charges with their ground state (20 atoms, 140 k-points, further k-points of its own for the field's response): 6.6 min on 16 vCPUs (AMD EPYC).", "pydefect, finite-size charge corrections, 8 runs: 2 s each on 4 vCPUs (Intel Xeon), summing to 16 s.", "Its runs, timed or not, include those on the perfect crystal, and any on an element, but not those behind its hull of competing phases."]}}